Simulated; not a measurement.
{"formula": "Nb14RuPt", "space_group": "Cmmm", "property": "Bader charges", "method": {"name": "r²SCAN, with Bader's analysis of the density", "program": "our DFT code", "known_error": "In our tests on over 100 crystals, our DFT code's and VASP's mean charges of an element differed by 0.01 e in the median, and by about 0.3 e at most, in perchlorates, where our DFT code's match a calculation with all the electrons."}, "notes": ["Sites are numbered by element in the order of the structure's list, and are given only where an element's atoms differ by 0.05 e or more.", "A Bader charge is not an oxidation state: in a salt it's usually smaller, and in an alloy it also counts how the atoms share the space.", "Our own script averages the atoms' charges, and gives any maximum of the density on a bond between two like atoms of a non-metal or metalloid to those atoms.", "Electrons between the atoms, as in an electride, count as an atom's unless the density has a maximum there.", "The values leave out spin–orbit coupling."], "values": {"mean_charges_e": {"Nb": 0.22, "Ru": -1.28, "Pt": -1.77}, "charges_of_unlike_sites_e": {"Nb1": 0.03, "Nb2": -0.01, "Nb3": 0.07, "Nb4": 0.59, "Nb5": 0.1, "Nb6": 0.33}, "mean_basin_volumes_Å3": {"Nb": 16.9, "Ru": 20.0, "Pt": 22.4}}, "structure": {"cell": {"a": 6.565, "b": 9.311, "c": 9.139}, "sites": [["Nb", "2a", 0, 0, 0], ["Nb", "2b", 0.5, 0, 0], ["Nb", "4e", 0.25, 0.25, 0], ["Nb", "4f", 0.25, 0.25, 0.5], ["Nb", "8n", 0, 0.2484, 0.2551], ["Nb", "8o", 0.2562, 0, 0.2564], ["Ru", "2c", 0.5, 0, 0.5], ["Pt", "2d", 0, 0, 0.5]], "relaxed_in": "r²SCAN", "starting_structure": "a calculated one from the Alexandria database"}, "ground_state": {"method": "r²SCAN", "program": "our DFT code", "energy_above_hull_meV_per_atom": 32, "magnetic_order": "none"}, "run_times": {"this_property": ["Our DFT code, r²SCAN single point with Bader charges (16 atoms, 800 k-points): 32 s on 16 vCPUs (AMD EPYC)."]}}